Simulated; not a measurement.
{"step": "iPr-amd* → CH3CH(CH3)NCCH3* + CH3CH(CH3)N*", "abbreviations": {"iPr-amd": "N,N'-diisopropylacetamidinate, C8H17N2"}, "face": "NiSi(010)", "about": "Part of a network of reactions for the thermal atomic layer deposition of NiSi on itself. The slab was cut from the crystal at rev-vdW-DF2's lattice (a = 5.156, b = 3.364, c = 5.600 Å), and is 6.7 Å thick, with its lowest 40% of atoms held and Ni and Si outermost. In rev-vdW-DF2 its surface energy is 16% above that of the lowest face that was tried, (111), at chemical potentials midway between those of the film's equilibria with its two neighbouring solids. In rev-vdW-DF2's tests of this slab with Cl, CO and an adatom, a finer k-mesh than the energies' moved an energy of adsorption by up to 0.01 eV (0.9%), a wider cell (where the site was the same) by 0.05 eV (3.9%), and more held layers by 0.03 eV (2.3%), where the percentages are of those energies' mean size. Large adsorbates in the wide cell also shift the top atoms sideways, by up to 0.5 Å, which those tests don't cover. ", "method": "Plane-wave PAW DFT in our DFT code. rev-vdW-DF2 made the structures and vibrations, from starts that learned potentials proposed, and r²SCAN+rVV10, optB88-vdW and RPBE are single points on those structures. optB88-vdW is close kin to rev-vdW-DF2, so their agreement shows little, and RPBE has no dispersion, so it binds large fragments too weakly. A star marks what is adsorbed. Each fragment is alone in its cell on a clean face, where a film that grows is crowded and rough. Energies are electronic, with no zero-point energy unless they say so. The slab is Ni60Si60, with its lowest 48 atoms held, in a cell of 1.73 nm² by 25 Å, with a dipole correction. Its k-mesh is 2×2 shifted for structures and 3×3 shifted for energies, which are extrapolated from a Gaussian smearing of 0.2 eV. Each energy had a search for lower electronic states. rev-vdW-DF2's also tested for a magnet, and the other methods have spin only where it found one. Wavenumbers are with the slab held still, so by the reduced mass the stretch of a bond to one of its atoms is too low, by up to about half where that atom is much the lighter. Reactants and products are each at their lowest found, and apart, from runs that aren't among those timed here. Atoms count as bonded within 1.22 times the sum of their covalent radii plus 0.1 Å, and hollows of different stacking aren't told apart.", "search": "The learned potential PET-MAD began 18 scans and 40 guesses with the bonds half made, and refined the lowest, which it also tried at 24 other places. Another learned potential climbed from 32 copies of the lowest tops. DFT tried 1 of the lowest paths, and a lower one may exist. Moves between sites and conformers are taken to be faster than the step. One calculator jumped between all these structures, which is the likely cause of any warning on its trajectory's energy.", "known_errors": ["Against 15 barriers of small molecules on Ru, Rh, Ir and NiAl, derived from measurements (three are those of functionals that match molecular beams, one of them RPBE), the mean absolute error was 0.41 eV (46% of the mean size) in rev-vdW-DF2, 0.50 (55%) in r²SCAN+rVV10, 0.35 (39%) in optB88-vdW and 0.16 (18%) in RPBE. On average rev-vdW-DF2 put the 7 from the gas 0.56 eV (77%) too low, the 5 splittings on the surface 0.29 eV (31%) too low and the 3 recombinations 0.28 eV (22%) too high. In rev-vdW-DF2, 29 differences between them of over 0.2 eV (0.87 on average) were 58% off, and 86% had the right sign. So rev-vdW-DF2 missed our pass mark (0.2 eV and 25%, with differences under 50% off and 85% right in sign). RPBE met it. Trends between faces are barely tested. No measured case had a halogen, a precursor or a large ligand, or was on Mo or a silicide.", "A random 162 steps were searched again on PET-MAD alone, about three times as hard and from another seed. In rev-vdW-DF2 its top was over 0.1 eV lower (about 14% of a typical barrier) in 24, and that much higher in 11. Only 10 of the lower ones were converged saddles that lead to the products, and those were at most 0.5 eV lower.", "As a test of the program alone, VASP made r²SCAN+rVV10 single points on the same structures for 1099 steps of smaller fragments without spin. Its barriers differed from our DFT code's by a mean 0.004 eV (0.6% of their mean size), and by at most 0.03."], "outcome": "The top is a saddle that was converged on DFT's forces, with a negative curvature along its mode. DFT relaxations from its two sides gave the structures before and after it. Those could stop at 0.05 eV/Å, so either may be a shelf and no true minimum.", "top_above_the_reactants_eV": {"rev-vdW-DF2": 0.8, "r²SCAN+rVV10": 0.81, "optB88-vdW": 0.75, "RPBE": 0.94, "range": "0.19 eV, 23% of their mean size (0.06 eV without RPBE)"}, "reaction_energy_eV": {"rev-vdW-DF2": -0.78, "r²SCAN+rVV10": -0.92, "optB88-vdW": -0.82, "RPBE": -0.73, "range": "0.19 eV, 23% of their mean size (0.14 eV without RPBE)", "signs": "agree"}, "rates": {"about": "By transition-state theory, at kT/h over the highest in free energy of the top and the two sides, with no tunnelling, diffusion or count of equivalent paths. Where two fragments meet, a constant is per site, and is to be multiplied by both coverages. The adsorbate's atoms vibrate harmonically on a rigid slab, with imaginary modes and those under 50 cm⁻¹ raised to that, which understates the entropy of what is loosely bound.", "°C": [200, 300, 400], "forward": {"rev-vdW-DF2_zero_point_change_to_the_top_eV": -0.09, "rev-vdW-DF2_prefactor_over_the_top_at_300_°C_per_s": "1.8e+12", "log10_rate_constant_per_s": {"rev-vdW-DF2": [4.7, 6.1, 7.1], "r²SCAN+rVV10": [4.6, 6.0, 7.0], "optB88-vdW": [5.2, 6.5, 7.4], "RPBE": [3.2, 4.8, 6.0], "range": [2.0, 1.7, 1.4], "range_without_RPBE": [0.6, 0.5, 0.4]}}, "backward": {"rev-vdW-DF2_zero_point_change_to_the_top_eV": 0.0, "rev-vdW-DF2_prefactor_over_the_top_at_300_°C_per_s": "6.9e+11", "log10_rate_constant_per_s": {"rev-vdW-DF2": [-4.9, -2.0, 0.1], "r²SCAN+rVV10": [-6.6, -3.4, -1.1], "optB88-vdW": [-4.8, -1.9, 0.1], "RPBE": [-6.0, -2.9, -0.7], "range": [1.8, 1.5, 1.2], "range_without_RPBE": [1.8, 1.5, 1.2]}}}, "in_rev-vdW-DF2": {"apart": {"iPr-amd*": "N to 1 Si (×2)", "CH3CH(CH3)N*": "N to 1 Ni and 2 Si", "CH3CH(CH3)NCCH3*": "C to 1 Si; N to 1 Si"}, "along_the_path": {"before": {"eV_against_the_top_on_the_structures_mesh": -0.33, "parting_C5–N6_Å": 1.53, "bonded": "C to 1 Si; N to 1 Ni and 1 Si; N to 1 Si"}, "top": {"eV_against_the_top_on_the_structures_mesh": 0.0, "parting_C5–N6_Å": 2.13, "bonded": "C to 1 Si; N to 1 Ni and 1 Si; N to 1 Si"}, "after": {"eV_against_the_top_on_the_structures_mesh": -0.61, "parting_C5–N6_Å": 4.22, "bonded": "C to 1 Si; N to 2 Ni and 1 Si; N to 1 Si"}}, "at_the_top": {"bonds_to_the_slab_Å": {"C5–Si(s)": [1.93], "N6–Si(s)": [1.77], "N6–Ni(s)": [2.09], "N17–Si(s)": [1.85]}, "own_bonds_Å": {"C1–C5": 1.51, "N6–C7": 1.5, "C7–C9": 1.52, "C7–C13": 1.53, "C5–N17": 1.37, "N17–C18": 1.5, "C18–C20": 1.53, "C18–C24": 1.53}, "bader_charge_e": -1.97, "bader_charges_e": {"C1": 0.04, "C5": -0.03, "N6": -1.32, "C7": 0.32, "C9": 0.03, "C13": 0.02, "N17": -1.37, "C18": 0.32, "C20": 0.01, "C24": 0.02}, "work_function_eV": {"clean": 5.02, "with_it": 4.27}, "d_band_centre_of_the_bonded_atoms_when_clean_eV": -1.77, "largest_move_of_a_slab_atom_Å": 0.26, "wavenumbers_cm-1": "173i 56 77 84 101 107 139 181 200 203 225 231 233 255 258 270 278 330 348 354 408 410 464 496 532 625 681 810 823 885 892 897 922 922 926 965 999 1077 1089 1108 1113 1128 1145 1164 1256 1281 1299 1306 1323 1342 1345 1351 1364 1365 1411 1415 1421 1426 1431 1436 1438 1442 1448 1451 2792 2901 2925 2929 2932 2943 2974 2986 2993 2998 3005 3008 3013 3017 3020 3032 3035", "structure_Å": "C1 0.00 0.00 2.82; H2 0.14 -1.08 2.98; H3 0.99 0.43 2.61; H4 -0.37 0.43 3.76; C5 -0.90 0.21 1.63; N6 -0.76 2.32 1.44; C7 -0.83 3.21 2.64; H8 -1.01 4.24 2.25; C9 -2.02 2.89 3.55; H10 -2.15 3.70 4.28; H11 -1.88 1.96 4.11; H12 -2.94 2.82 2.95; C13 0.49 3.29 3.41; H14 0.75 2.35 3.91; H15 1.32 3.55 2.73; H16 0.43 4.07 4.18; N17 -2.20 -0.22 1.67; C18 -2.86 -0.52 2.98; H19 -2.29 0.01 3.75; C20 -4.30 -0.03 3.06; H21 -4.97 -0.62 2.41; H22 -4.39 1.03 2.78; H23 -4.66 -0.15 4.09; C24 -2.77 -2.03 3.26; H25 -3.17 -2.25 4.27; H26 -1.74 -2.40 3.21; H27 -3.38 -2.59 2.53; Si(s) -0.06 -0.24 -0.04; Si(s) 0.07 3.00 0.03; Ni(s) -2.18 2.89 0.01; Si(s) -3.18 -0.47 0.12"}}, "notes": ["Whatever has over nine atoms other than H is in a wider cell than the rest. Each energy is taken against its own cell's clean slab."], "run_times": ["a search for a fragment's poses with the learned potential PET-MAD (147 atoms): 1,797 s on 16 vCPUs (Intel Xeon).", "a search for a step's saddles with the learned potential PET-MAD (147 atoms): 1,322 s on 16 vCPUs (AMD EPYC).", "rev-vdW-DF2 search for a saddle and its ends in our DFT code, with the learned potential PET-MAD choosing the steps (147 atoms): 2,926 s on 16 vCPUs (Intel Xeon).", "rev-vdW-DF2 relaxation of a slab in our DFT code (120 atoms): 128 s on 16 vCPUs (Intel Xeon).", "rev-vdW-DF2 single point on a slab in our DFT code, with a search for lower electronic states, 2 runs (120 atoms): 95 to 746 s each on 16 vCPUs (Intel Xeon).", "r²SCAN+rVV10 single point on a slab in our DFT code, with a search for lower electronic states, 2 runs (120 to 147 atoms): 404 to 472 s each on 16 vCPUs (AMD EPYC, Intel Xeon).", "optB88-vdW single point on a slab in our DFT code, with a search for lower electronic states, 2 runs (120 to 147 atoms): 124 to 237 s each on 16 vCPUs (AMD EPYC, Intel Xeon).", "RPBE single point on a slab in our DFT code, with a search for lower electronic states, 2 runs (120 to 147 atoms): 110 to 119 s each on 16 vCPUs (AMD EPYC, Intel Xeon).", "searches for saddles and their ends with a learned potential, and not DFT (147 atoms): 41 s on one shared H100.", "a run of our DFT code that needed more memory (147 atoms): 411 s on 16 vCPUs (AMD EPYC).", "rev-vdW-DF2 single point on a slab in our DFT code, with a search for lower electronic states (147 atoms): 310 s on 32 vCPUs (AMD EPYC).", "rev-vdW-DF2 force constants of an adsorbate by finite differences in our DFT code, 5 runs (147 atoms): 937 to 1,990 s each on 16 vCPUs (AMD EPYC, Intel Xeon)."]}